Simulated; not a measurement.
{"formula": "Y3Mg3Ag2Al", "space_group": "P-62m", "property": "optical response and colour of a metal", "method": {"name": "r²SCAN", "program": "dft", "known_error": "In our tests on 21 metals, its reflectance near 633 nm missed the measured one by 4 percentage points in the median, but by 19 to 28 in copper, TiN and AuAl₂, and in an earlier test by 38 in VN."}, "notes": ["The spectrum is that of independent particles, without local fields or spin–orbit coupling. The free electrons' damping isn't calculated, but taken as 0.1 eV. The transitions between bands are smeared by 0.1 eV, and their lifetimes, which would smooth peaks and dips, are left out.", "A reflectance is a flat surface's at normal incidence, and the colour is that of its mirror reflection in daylight. They and ε are means over polarisations. The film is free-standing and has that mean ε, and the sunlight is AM1.5G. The sphere is far smaller than the wavelength, and a value for a range is a mean over photon energy.", "r²SCAN puts the filled d bands of Ag too high, so any transitions from them begin too low, in a true metal by some tenths of an eV.", "The lowest plasmon is taken as the first energy at which ε₁ rises through zero with an ε₂ under 2, or under 5 if that zero is sharp. The strongest peak of energy loss can lie far higher. Over 8 eV ε₁ often grazes zero, so the plasmon can be many eV wide, and another zero could have counted. Its energy hasn't been tested against measurement."], "structure": {"cell": {"a": 7.652, "c": 4.202}, "sites": [["Y", "3f", 0.4142, 0, 0], ["Mg", "3g", 0.7547, 0, 0.5], ["Ag", "2d", "1/3", "2/3", 0.5], ["Al", "1a", 0, 0, 0]], "relaxed_in": "r²SCAN", "starting_structure": "a calculated one from the Open Quantum Materials Database"}, "values": {"unscreened_plasma_energy_of_free_electrons_eV": 3.82, "least_unscreened_plasma_energy_over_polarisations_eV": 3.08, "polarisation_of_plasmon_and_onset": "along c", "lowest_plasmon_eV": 11.84, "interband_onset_eV": null, "reflectance_percent": {"450 nm": 60, "550 nm": 63, "633 nm": 64, "650 nm": 64}, "permittivity_at_633_nm": {"ε1": -10, "ε2": 19}, "interband_ε2": {"0.5 eV": 65, "0.75 eV": 41, "1 eV": 30, "1.25 eV": 27, "1.5 eV": 22, "2 eV": 17, "3 eV": 7.5, "5 eV": 6.1}, "plasmonic_quality_−ε1/ε2_at_633_nm": 0.54, "colour_CIELAB": {"L*": 84, "a*": 0, "b*": 3, "C*": 3}, "sunlight_absorbed_by_an_opaque_piece_percent": 35, "daylight_through_a_10_nm_film_percent": 28, "width_of_hyperbolic_range_eV": 0.0, "absorption_of_a_small_sphere_in_water_um2_per_um3": {"400 to 700 nm": 22, "700 to 1350 nm": 5.4}, "mean_interband_ε2_from_800_to_2500_nm": 35}, "ground_state": {"method": "r²SCAN", "program": "dft", "energy_above_hull_meV_per_atom": 50, "magnetic_order": "none"}, "notes_on_the_results": {"notes": ["The free electrons' plasma energy is 3.82 eV (3.1 across c and 5.0 along c). The plasmon is given for light polarised along c, where the crystal conducts best. That polarisation's ε₁ first rises through zero at 4.47 eV, but with an ε₂ of 5.4 that is too damped to count as a plasmon. The lowest zero that is sharp, or has little loss, is the plasmon at 11.84 eV.", "Up to 8 eV, the mean ε₂ of the transitions between bands has a local peak of 6.1 at 4.9 eV. For light polarised along c, the ε₂ of the transitions between bands is already over 1 at 0.3 eV, the lowest energy that is looked at, so no onset is given. A clear window, in which it stays under 1 just above the plasmon, is looked for only where the plasmon lies under 5 eV.", "At 633 nm, by axis, ε is −13 + 20i across c and −4.0 + 17i along c. Depending on the polarisation, it reflects 69% across c and 56% along c, a contrast of 13 points.", "Between 0.5 and 5 eV, a small sphere of it in water absorbs with its most prominent peak at 3.43 eV, where its cross-section for each volume is 80 μm² per μm³ and ε is −3.1 + 4.3i for the polarisation that absorbs most. The sphere's plasmon needs ε₁ near −3.5 and a small ε₂.", "From 4.47 eV to 4.57 eV, ε₁ is negative for one polarisation and positive for another. But to count as hyperbolic it has to be larger in size than ε₂ in both, and no such range is 0.05 eV wide. Within that stretch it comes nearest at 4.52 eV, where ε is −0.88 + 6.0i across c and 0.16 + 5.8i along c."]}, "run_times": {"this_property": ["r²SCAN single point with independent-particle optics (9 atoms, 360 k-points, 129 bands, k·p interpolation between the k-points): 68 s on 4 vCPUs (AMD EPYC)."]}}